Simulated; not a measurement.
{"formula": "Ca2Ni", "space_group": "C2/m", "property": "magnetic moments under pressure", "method": {"name": "r²SCAN+rVV10, from cells of slightly less and more volume with the shape and atoms relaxed, at 0 K", "program": "dft", "known_error": "In our tests of r²SCAN on three strongly magnetic metals, the net moment's fall with pressure was within 12% of the measured one in two of them, but three times too small in YFe₂, and in 29 crystals whose d ln m/d ln V was 1 or more, another meta-GGA found no magnetic order in half, and typically differed by a factor of two in the rest."}, "notes": ["Its molecules, chains or layers are only weakly bound to one another, so the modulus, and any slope per GPa, is rough."], "caution": "The crystal's structure or ground state is in some doubt; see the notes after the results.", "structure": {"cell": {"a": 14.822, "b": 3.979, "c": 5.928, "beta": 101.19}, "sites": [["Ca", "4i", 0.0893, 0, 0.2945], ["Ca", "4i", 0.3369, 0, 0.1772], ["Ni", "4i", 0.2632, 0, 0.6019]], "relaxed_in": "r²SCAN+rVV10", "starting_structure": "a calculated one from the Open Quantum Materials Database"}, "values": {"log_moment_slope_with_log_volume": 17.8, "hydrostatic_bulk_modulus_GPa": 24.0}, "ground_state": {"method": "r²SCAN+rVV10", "program": "dft", "energy_above_hull_meV_per_atom": 9, "magnetic_order": "ferromagnetic", "kind_of_order_is_decided_in_this_method": false}, "notes_on_the_results": {"notes": ["With 2% less and more volume (steps of 0.02 in ln V), and the shape and atoms relaxed, in the same magnetic order, the pressure changes by +0.51 and −0.45 GPa, which is a bulk modulus of 24.0 GPa. Each 1% of volume changes a by 0.35%, b by 0.28% and c by 0.38%, and the angles too.", "The integral of the spin density's size, which is 0.16 μB per atom, changes by −30.03% when squeezed and by +41.10% when stretched, so d ln m/d ln V is 17.78. The net moment changes by −0.045 and +0.032 μB per formula unit.", "The remaining notes are on the crystal's structure and ground state.", "The magnetic order is undecided, since the lowest states are too close to rank with confidence. DFT often gives a metal weak moments that the real one lacks, so this one's may not be real."]}, "run_times": {"this_property": ["r²SCAN+rVV10 relaxation in a fixed cell, 9 runs (6 atoms, 588 k-points, spin-polarised): from 60 s (3 steps) to 1.9 min (4 steps) on 16 vCPUs, summing to 12 min."]}}